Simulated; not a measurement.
{"formula": "ScZrCo2", "space_group": "Fm-3m", "property": "optical response and colour of a metal", "method": {"name": "r²SCAN", "program": "dft", "known_error": "In our tests on 21 metals, its reflectance near 633 nm missed the measured one by 4 percentage points in the median, but by 19 to 28 in copper, TiN and AuAl₂, and in an earlier test by 38 in VN."}, "notes": ["The spectrum is that of independent particles, without local fields or spin–orbit coupling. The free electrons' damping isn't calculated, but taken as 0.1 eV. The transitions between bands are smeared by 0.1 eV, and their lifetimes, which would smooth peaks and dips, are left out.", "A reflectance is a flat surface's at normal incidence, and the colour is that of its mirror reflection in daylight. They and ε are means over polarisations. The film is free-standing and has that mean ε, and the sunlight is AM1.5G. The sphere is far smaller than the wavelength, and a value for a range is a mean over photon energy.", "These are the figures of the magnetic order that is given, and can change much with that order. The plasma energy and colour can be far off if the moments are false.", "The lowest plasmon is taken as the first energy at which ε₁ rises through zero with an ε₂ under 2, or under 5 if that zero is sharp. The strongest peak of energy loss can lie far higher. Over 8 eV ε₁ often grazes zero, so the plasmon can be many eV wide, and another zero could have counted. Its energy hasn't been tested against measurement.", "The remaining notes are on the crystal's structure and ground state.", "r²SCAN can give a metal moments that are too large, or that the real one lacks, and can choose the wrong order."], "structure": {"cell": {"a": 6.346}, "sites": [["Sc", "4a", 0, 0, 0], ["Zr", "4b", 0.5, 0.5, 0.5], ["Co", "8c", 0.25, 0.25, 0.25]], "relaxed_in": "r²SCAN", "starting_structure": "a calculated one from the Materials Project"}, "values": {"unscreened_plasma_energy_of_free_electrons_eV": 4.59, "lowest_plasmon_eV": 14.31, "interband_onset_eV": null, "reflectance_percent": {"450 nm": 53, "550 nm": 47, "633 nm": 45, "650 nm": 45}, "permittivity_at_633_nm": {"ε1": 11, "ε2": 16}, "interband_ε2": {"0.5 eV": 25, "0.75 eV": 11, "1 eV": 5.9, "1.25 eV": 9.5, "1.5 eV": 14, "2 eV": 16, "3 eV": 19, "5 eV": 11}, "colour_CIELAB": {"L*": 74, "a*": 0, "b*": -6, "C*": 6}, "sunlight_absorbed_by_an_opaque_piece_percent": 50, "daylight_through_a_10_nm_film_percent": 23, "absorption_of_a_small_sphere_in_water_um2_per_um3": {"400 to 700 nm": 10, "700 to 1350 nm": 7.5}, "mean_interband_ε2_from_800_to_2500_nm": 11}, "ground_state": {"method": "r²SCAN", "program": "dft", "energy_above_hull_meV_per_atom": 0, "magnetic_order": "ferromagnetic"}, "notes_on_the_results": {"notes": ["The mean ε₁ first rises through zero at 1.08 eV, but with an ε₂ of 8.0 that is too damped to count as a plasmon. The lowest zero that is sharp, or has little loss, is the plasmon at 14.31 eV.", "Up to 8 eV, the mean ε₂ of the transitions between bands has a local peak of 23 at 2.7 eV. It is already over 1 at 0.3 eV, the lowest energy that is looked at, so no onset is given. A clear window, in which it stays under 1 just above the plasmon, is looked for only where the plasmon lies under 5 eV.", "Between 0.5 and 5 eV, a small sphere of it in water absorbs with its most prominent peak at 1.03 eV, where its cross-section for each volume is 14 μm² per μm³ and ε is −3.1 + 7.8i. By 5 eV that cross-section has risen further, to 49. The sphere's plasmon needs ε₁ near −3.5 and a small ε₂."]}, "run_times": {"this_property": ["r²SCAN single point with independent-particle optics (4 atoms, 15×15×15 k-mesh, 40 empty bands, spin-polarised): 5.6 min on 4 vCPUs (AMD EPYC)."]}}